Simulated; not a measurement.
{"formula": "BaLaCdTaO6", "space_group": "Cm", "property": "spin–orbit splittings at the band edges", "method": {"name": "r²SCAN with spin–orbit coupling", "program": "dft", "known_error": "In our tests on 11 semiconductors with no atom heavier than tellurium, r²SCAN's split-off energies were typically 5% under the measured ones (in Carrier and Wei, arXiv:cond-mat/0403409), while its gaps are usually too narrow, and its spin splittings have had only one test against measurement (Sakano et al., arXiv:1205.3005)."}, "notes": ["The bands, and so the gap, were made self-consistent with spin–orbit coupling, with no atom moved.", "Coordinates of k are in the reciprocal axes of the conventional cell.", "The remaining notes are on the crystal's structure and ground state.", "In a wide-gap oxide of Ti, V, Nb, Ta, Mo or W, the gap in r²SCAN is typically 0 to 15% below the measured edge of absorption, by our tests."], "structure": {"cell": {"a": 10.1, "b": 5.89, "c": 5.916, "beta": 124.93}, "sites": [["Ba", "2a", 0, 0, 0], ["La", "2a", 0.498, 0, 0.4728], ["Cd", "2a", 0.2508, 0, 0.7444], ["Ta", "2a", 0.7494, 0, 0.2474], ["O", "2a", 0.5193, 0, 0.899], ["O", "2a", 0.9775, 0, 0.545], ["O", "4b", 0.1904, 0.2793, 0.4349], ["O", "4b", 0.2966, 0.2463, 0.0833]], "relaxed_in": "r²SCAN", "starting_structure": "a calculated one from the Alexandria database"}, "values": {"r²SCAN_gap_without_the_coupling_eV": 4.2, "r²SCAN_gap_with_the_coupling_eV": 4.12, "valence_top_at": "near k = (1, 0.02, −0.5)", "conduction_bottom_at": "near k = (0.75, 0, −0.73)", "valence_spin_splitting_meV": 12, "valence_spin_splitting_coefficient_α_eV_Å": 0.28, "conduction_spin_splitting_meV": 98}, "ground_state": {"method": "r²SCAN", "program": "dft", "energy_above_hull_meV_per_atom": 32, "magnetic_order": "none"}, "notes_on_the_results": {"notes": ["Without the coupling, neither edge is a threefold level that lies clear of the other bands, so no split-off energy is given.", "Spins at the valence edge: the band's two branches lie 12 meV apart. The edge lies 0.022 Å⁻¹ from the zone-boundary point k = (1, 0, −0.5), where time reversal makes them meet, and 2.9 meV higher than the band there. Near that point they part by 2αk, with a linear coefficient α of 0.28 eV Å along [0 1 0] and next to nothing across it. The spins keep mostly to one axis, roughly along [3 0 −1]. Their component along it makes up 100% of their squared length, with each direction of k weighted by its splitting squared. Rashba's pattern makes up 55% of the spins' squared length, with the same weights.", "Spins at the conduction edge: the band's two branches lie 98 meV apart, with their spins along [0 1 0]. The edge is a valley away from the k-points at which time reversal makes them meet, so it has no linear coefficient. Of such points the band comes nearest to the edge at the zone-boundary point k = (1, 0, −0.5), 63 meV higher, near which its branches part by 2αk, with α of 0.08 eV Å across [1 0 −2] and next to nothing along it."]}, "run_times": {"this_property": ["r²SCAN+SOC single point with band energies (10 atoms, 4×4×4 k-mesh, with a search for the band edges over many further k-points): 43 s on 16 vCPUs (Intel Xeon)."]}}